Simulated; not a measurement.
{"material": "amorphous Ga₂₉Sn₂₈In₂₂Zn₂₁ oxide", "family": "amorphous oxide semiconductors", "design": {"base": "Zn", "second": "Sn", "second_percent": 28, "third": "Ga", "third_percent": 29, "fourth": "In", "fourth_percent": 22}, "nominal_atomic_percent": {"Ga": 11.44, "In": 8.68, "O": 60.55, "Sn": 11.05, "Zn": 8.28}, "method": "One cell of this glass, which learned potentials quenched from the melt and DFT then relaxed. One cell's values scatter about the glass's. Springs kept the hot anions from pairing. So fast a quench leaves more disorder than a real glass has, and the composition may really crystallise or unmix. VASP then calculated the cells in r²SCAN+rVV10 at one k-point, without spin. A cell counts as relaxed if no force is over 0.15 eV/Å. A learned potential proposes how the ions follow a strain or a field, and directions in which it slides are pinned. That can leave one cell's modulus a fifth too high. The moduli are Voigt's averages, an upper bound. Neighbours are counted within 1.32 times the cation's usual distance to its three nearest anions, and their means are over the cations. The mean bond length averages each kind of bond's median. The formation energy is from the elements' crystals and molecules, whose runs had their own cutoff and k-meshes, with no correction. The electrons' responses are plain r²SCAN's. The spectrum is of independent electrons on a finer mesh, with the empty bands raised by HSE06's shift. Tauc's line is fitted where α is 30,000 to 200,000 per cm, and no gap is given where it ends well below the cells' lowest transitions. The index is at 633 nm, from ε∞ in a finite field, with that spectrum's dispersion.", "check_against_measurements": {"summary": "Against measurements on dense films and bulk glasses of oxides and oxynitrides, this method's mean error, and its root-mean-square error in a change, were: density 1% low and 5% (45 cases); Young's modulus 18% low and 21% (29 cases); index 1% high and 3% (34 cases); dielectric constant κ 3% low and 37% (76 cases); Tauc gap 13% low and 23% (31 cases, and 1 with no value). Over amorphous materials of all sorts, they were 1% high and 2% for 50 bond lengths, and 1% high and 13% for 53 coordination numbers. No formation energy or thermal conductivity was compared.", "properties": {"density": {"bar": "met", "least_change_taken_as_resolved": "12%"}, "Young's modulus": {"bar": "missed, with an error in a change of 21% (23% among films), against a bar of 11% and 64% for predicting no change", "least_change_taken_as_resolved": "26%"}, "refractive index": {"bar": "missed, with an error in a change of 4.1% among films, against a bar of 3.5% and 19% for predicting no change", "least_change_taken_as_resolved": "7%"}, "dielectric constant κ": {"bar": "missed, with an error in a change of 37% (45% among films), against a bar of 15% and 90% for predicting no change", "least_change_taken_as_resolved": "57%"}, "mean bond length": {"bar": "missed, with an error in a change of 2.7% among films, against a bar of 2% and 22% for predicting no change", "least_change_taken_as_resolved": "4%"}, "mean coordination number": {"bar": "missed, with an error in a change of 13% (15% among films), against a bar of 10% and 69% for predicting no change", "least_change_taken_as_resolved": "17%"}}}, "atoms_in_the_cell": {"Ga": 11, "In": 9, "O": 60, "Sn": 11, "Zn": 8}, "density_g_per_cm3": 6.168, "youngs_modulus_gpa": 110.732, "mean_coordination": 5.179, "mean_bond_length_angstrom": 2.041, "formation_energy_ev_per_atom": -1.773, "bulk_modulus_gpa": 113.329, "shear_modulus_gpa": 41.406, "failures": [], "structure_from_the_learned_potential": {"cubic_cell_side_angstrom": 10.754, "positions_angstrom": {"Ga": [[0.71, 1.647, 2.972], [6.85, 2.896, 1.998], [3.297, 9.789, 2.106], [8.234, 5.524, 5.519], [8.434, 10.621, 9.605], [6.022, 0.155, 0.878], [8.158, 8.586, 5.44], [5.426, 6.034, 1.337], [10.69, 7.315, 2.188], [0.9, 9.482, 4.667], [6.321, 7.774, 3.241]], "In": [[9.774, 4.192, 3.293], [2.854, 6.728, 10.699], [5.422, 6.397, 5.529], [8.377, 2.485, 8.07], [3.077, 7.078, 3.507], [0.065, 7.016, 6.188], [3.024, 0.968, 5.111], [0.441, 4.758, 8.552], [3.269, 10.372, 9.549]], "O": [[9.974, 3.6, 7.239], [9.141, 1.64, 9.843], [4.985, 10.615, 2.372], [3.364, 6.781, 5.609], [7.668, 4.376, 9.275], [1.105, 2.579, 9.444], [9.808, 8.883, 1.584], [7.42, 1.136, 3.095], [6.988, 0.773, 8.799], [4.585, 9.705, 7.681], [6.681, 4.703, 1.239], [3.748, 5.234, 1.212], [1.415, 8.657, 6.514], [3.483, 7.983, 1.696], [8.714, 3.252, 1.571], [6.807, 4.946, 6.602], [10.443, 0.865, 1.352], [1.356, 5.452, 6.777], [2.252, 10.347, 0.639], [2.153, 2.781, 6.179], [10.155, 9.666, 9.417], [1.247, 0.354, 5.953], [0.66, 3.247, 1.924], [0.959, 7.286, 0.624], [6.176, 1.926, 0.568], [10.536, 6.774, 8.327], [5.384, 6.541, 10.095], [8.697, 6.869, 10.363], [8.54, 7.128, 6.664], [2.346, 5.072, 9.46], [9.49, 5.913, 2.089], [5.063, 1.139, 5.211], [3.353, 2.504, 0.766], [2.46, 4.906, 3.648], [7.726, 4.058, 4.309], [7.441, 8.858, 9.136], [9.682, 0.881, 7.182], [9.948, 5.573, 4.906], [5.32, 3.124, 3.171], [6.798, 2.211, 6.725], [7.301, 7.009, 4.632], [10.512, 2.551, 4.354], [5.477, 6.977, 7.586], [2.602, 9.924, 3.858], [2.519, 1.95, 3.356], [0.972, 7.687, 3.694], [4.849, 3.754, 8.956], [6.495, 7.578, 1.477], [5.162, 8.736, 4.314], [7.111, 10.029, 5.866], [4.578, 4.323, 5.696], [10.187, 4.462, 10.355], [5.094, 6.25, 3.33], [3.225, 8.195, 9.193], [10.674, 10.743, 3.611], [9.958, 8.964, 5.535], [3.788, 1.475, 8.925], [5.079, 9.824, 10.496], [7.819, 10.329, 0.715], [7.736, 9.268, 3.456]], "Sn": [[0.192, 2.111, 6.249], [2.646, 4.653, 5.622], [8.478, 5.052, 0.415], [8.977, 10.594, 2.504], [6.033, 5.247, 8.54], [6.126, 10.522, 4.129], [3.008, 3.189, 9.726], [10.482, 2.58, 0.227], [5.446, 8.408, 9.077], [6.114, 3.154, 5.144], [3.382, 3.56, 2.397]], "Zn": [[6.055, 0.29, 7.141], [3.182, 8.216, 7.085], [10.59, 7.71, 9.943], [7.995, 8.333, 0.612], [8.521, 7.319, 8.49], [10.693, 9.972, 7.274], [5.682, 2.057, 9.45], [0.391, 9.977, 0.437]]}}, "structure_relaxed_by_dft": {"cubic_cell_side_angstrom": 10.73, "positions_angstrom": {"Ga": [[0.72, 1.636, 2.969], [6.845, 2.9, 2.015], [3.296, 9.767, 2.105], [8.227, 5.492, 5.501], [8.42, 10.61, 9.583], [6.011, 0.168, 0.871], [8.135, 8.557, 5.426], [5.404, 6.02, 1.334], [10.662, 7.305, 2.192], [0.902, 9.458, 4.68], [6.314, 7.755, 3.221]], "In": [[9.774, 4.187, 3.28], [2.849, 6.71, 10.667], [5.416, 6.384, 5.51], [8.346, 2.489, 8.062], [3.06, 7.054, 3.499], [0.077, 7.001, 6.171], [3.014, 0.958, 5.129], [0.432, 4.753, 8.526], [3.248, 10.354, 9.519]], "O": [[9.927, 3.607, 7.209], [9.126, 1.649, 9.828], [4.98, 10.598, 2.375], [3.356, 6.754, 5.596], [7.642, 4.364, 9.263], [1.089, 2.572, 9.396], [9.79, 8.876, 1.584], [7.405, 1.148, 3.102], [6.956, 0.777, 8.797], [4.578, 9.686, 7.65], [6.669, 4.696, 1.244], [3.722, 5.208, 1.2], [1.425, 8.636, 6.499], [3.486, 7.956, 1.69], [8.719, 3.244, 1.571], [6.798, 4.921, 6.588], [10.427, 0.875, 1.358], [1.349, 5.429, 6.759], [2.246, 10.324, 0.638], [2.144, 2.769, 6.185], [10.144, 9.644, 9.394], [1.233, 0.351, 5.967], [0.702, 3.261, 1.917], [0.963, 7.258, 0.633], [6.163, 1.944, 0.57], [10.508, 6.769, 8.3], [5.36, 6.523, 10.067], [8.68, 6.856, 10.334], [8.512, 7.093, 6.647], [2.344, 5.067, 9.42], [9.456, 5.907, 2.088], [5.049, 1.136, 5.201], [3.326, 2.477, 0.734], [2.446, 4.885, 3.637], [7.711, 4.029, 4.277], [7.429, 8.846, 9.124], [9.633, 0.876, 7.177], [9.948, 5.559, 4.884], [5.288, 3.121, 3.165], [6.802, 2.194, 6.694], [7.298, 6.974, 4.603], [10.498, 2.55, 4.351], [5.482, 6.978, 7.56], [2.603, 9.896, 3.861], [2.531, 1.92, 3.353], [0.967, 7.664, 3.702], [4.827, 3.751, 8.905], [6.472, 7.58, 1.452], [5.153, 8.706, 4.317], [7.095, 10.009, 5.859], [4.57, 4.302, 5.707], [10.166, 4.46, 10.329], [5.083, 6.228, 3.314], [3.211, 8.185, 9.17], [10.646, 10.716, 3.621], [9.933, 8.946, 5.539], [3.765, 1.467, 8.866], [5.055, 9.813, 10.47], [7.811, 10.322, 0.723], [7.723, 9.251, 3.447]], "Sn": [[0.176, 2.103, 6.25], [2.641, 4.633, 5.608], [8.459, 5.045, 0.416], [8.96, 10.583, 2.506], [6.02, 5.241, 8.514], [6.11, 10.498, 4.125], [2.992, 3.179, 9.672], [10.47, 2.586, 0.232], [5.436, 8.397, 9.058], [6.098, 3.135, 5.126], [3.351, 3.532, 2.372]], "Zn": [[6.044, 0.293, 7.132], [3.198, 8.205, 7.055], [10.578, 7.688, 9.922], [7.977, 8.327, 0.596], [8.501, 7.301, 8.467], [10.658, 9.938, 7.291], [5.655, 2.064, 9.436], [0.394, 9.954, 0.442]]}}, "run_times": ["melt and quench on the learned potential PET-MAD-S 1.6 (with VASP's single points, to correct its pressure), 6 runs (99 to 101 atoms): 2,369 to 5,048 s each on 16 vCPUs (AMD EPYC, Intel Xeon).", "r²SCAN+rVV10 relaxation in VASP, 6 runs (99 to 101 atoms): 781 to 4,164 s each on 16 vCPUs (AMD EPYC, Intel Xeon).", "r²SCAN response to a field in VASP, 4 runs (99 to 101 atoms): 1,846 to 6,160 s each on 16 vCPUs (AMD EPYC, Intel Xeon).", "r²SCAN+rVV10 force constants in VASP, 4 runs (99 to 101 atoms): 1,375 to 3,847 s each on 16 vCPUs (AMD EPYC, Intel Xeon).", "r²SCAN+rVV10 elastic constants in VASP, 6 runs (99 to 101 atoms): 2,509 to 9,069 s each on 16 vCPUs (AMD EPYC, Intel Xeon).", "HSE06 levels in VASP, 4 runs (99 to 101 atoms): 250 to 326 s each on 16 vCPUs (AMD EPYC, Intel Xeon).", "r²SCAN optical spectrum in VASP, 4 runs (99 to 101 atoms): 1,388 to 2,872 s each on 16 vCPUs (AMD EPYC, Intel Xeon)."]}